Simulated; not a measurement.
{"formula": "EuCd2Sb2", "space_group": "P-3m1", "property": "magnetic ordering temperature, exchange couplings and magnons", "method": {"name": "r²SCAN+U (U = 5.4 eV on Eu) linear response, with a classical Monte Carlo", "program": "The DFT code and UppASD 6.0.2"}, "notes": ["These values belong to the calculated collinear order, which may well not be the real one, and another order would have others.", "The spins are turned slightly, with all the electrons free to relax, and the energy is mapped on E = −Σ J e·e over pairs of unit vectors, so a positive J favours parallel spins.", "The model leaves out anisotropy, which can hold a collinear order against a small gain.", "The Curie–Weiss temperature is much rougher than an ordering temperature, and can have the wrong sign where couplings compete.", "A coupling's neighbours are the number of such pairs that an atom of its first site has, on average.", "The values leave out spin–orbit coupling.", "The remaining notes are on the crystal's structure and ground state.", "r²SCAN can make the volume of a compound of divalent Eu 5% too small."], "caution": "Some of these results are doubtful; see the notes after them.", "values": {"curie_temperature_K": null, "mean_field_temperature_K": null, "curie_weiss_temperature_K": -0.09, "model_keeps_the_order": false, "magnon_bandwidth_meV": null, "mean_spins_with_what_they_induce_μB": {"Eu": 7.0}, "chief_couplings": [{"pair": "Eu–Eu", "distance_Å": 4.71, "neighbours": 6, "J_meV": 0.12}, {"pair": "Eu–Eu", "distance_Å": 7.61, "neighbours": 2, "J_meV": 0.06}, {"pair": "Eu–Eu", "distance_Å": 8.16, "neighbours": 6, "J_meV": -0.04}, {"pair": "Eu–Eu", "distance_Å": 9.42, "neighbours": 6, "J_meV": -0.03}, {"pair": "Eu–Eu", "distance_Å": 11.16, "neighbours": 6, "J_meV": -0.27}, {"pair": "Eu–Eu", "distance_Å": 11.16, "neighbours": 6, "J_meV": 0.0}]}, "measured": ["The measured magnetic order is antiferromagnetic, in an A-type pattern, at about 5 K, by resonant x-ray scattering, on a single crystal (Soh et al., arXiv:1806.00559, 2018).", "The measured Néel temperature is 7.4 K, by magnetic susceptibility, on a single crystal (Soh et al., arXiv:1806.00559, 2018).", "The measured Weiss temperature is 3.5 K, along c, from the magnetic susceptibility, on a single crystal (Gul et al., arXiv:2511.17445, 2025).", "A real order can be non-collinear, or repeat over a longer distance than any of the few arrangements that are calculated.", "A measured Weiss temperature is the intercept of a fit, and depends on the range that is fitted and on the crystal field as well as on the exchange.", "Measured: Curie-Weiss temperature 3 K (single crystal, dc susceptibility)."], "structure": {"cell": {"a": 4.712, "c": 7.613}, "sites": [["Eu", "1a", 0, 0, 0], ["Cd", "2d", "1/3", "2/3", 0.3659], ["Sb", "2d", "1/3", "2/3", 0.756]], "relaxed_in": "r²SCAN+rVV10", "starting_structure": "a calculated one from the Materials Project"}, "ground_state": {"method": "r²SCAN+rVV10", "program": "dft", "energy_above_hull_meV_per_atom": 0, "magnetic_order": "ferromagnetic", "kind_of_order_is_decided_in_this_method": false}, "notes_on_the_results": {"notes": ["Europium's couplings are weak, so they can be sensitive to the PAW data, to the U, and to the orbitals on which that acts, which here are orthogonalised pseudo-atomic ones.", "In this calculation it is an insulator, with a gap of 0.21 eV. That is judged on a k-mesh, between whose points so narrow a gap may close.", "All of one atom's couplings add up to: Eu −0.02 meV. The model fades them out between 7 and 14 Å, and each sum is of the faded ones, though the chief couplings are given whole. Couplings that aren't listed change these sums markedly.", "Cooled in UppASD, the model ends in a spiral with a period of about 15 Å, 0.44 meV per spin below this order. In that state the Eu–Eu pairs at 4.71 Å that are parallel in this order have a mean cosine of +0.27, and the Eu–Eu pairs at 11.16 Å that are parallel in this order have a mean cosine of −0.25.", "In a classical Monte Carlo (UppASD) the cooled state orders at 2.1 K, against 3.3 K in mean field. Since that state isn't the collinear order that was calculated, neither of its temperatures is given as a value. Couplings from small turns may not hold so far from the calculated order, so they suggest only that turning some spins would lower it. The order's stiffness depends on distant couplings, which fade out of the model between 7 and 14 Å, so the Monte Carlo's figure is rough.", "The response is on a k-mesh of 240 points, with a smearing of 0.05 eV. The DFT code warned that this smearing is too wide for a gap on that mesh, so the couplings may be far from those at 0 K.", "The remaining notes are on the crystal's structure and ground state.", "The magnetic order is undecided, since the lowest states are too close to rank with confidence.", "r²SCAN puts europium's filled 4f states too high, which often closes a gap, and then makes its magnetic order unreliable. In that functional the crystal's electrons nearly fill whole bands, so the real one may well be a semiconductor.", "Spin–orbit coupling takes the ground state's density of states at the Fermi level from 0.07 to 0.10 per eV per atom.", "r²SCAN+rVV10 can choose the wrong magnetic order in a metal."]}, "run_times": {"this_property": ["r²SCAN+U single point (5 atoms, 144 k-points, spin-polarised, light settings): 11 s on 4 vCPUs (AMD EPYC).", "r²SCAN+U single point with exchange couplings (5 atoms, 240 k-points, spin-polarised): 3.2 min on 4 vCPUs (Intel Xeon).", "UppASD, classical Heisenberg Monte Carlo temperature scan with the model's ground state (1 spin and 34 couplings per cell, supercells of some thousands of spins): 93 s on 2 vCPUs (AMD EPYC).", "Together these used 17 vCPU-minutes."]}}